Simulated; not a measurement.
{"formula": "C8H12N2O6", "space_group": "P2_1/c", "property": "electric field gradients and quadrupole couplings", "method": {"name": "r²SCAN+rVV10", "program": "dft", "known_error": "In our tests on 74 crystals, 83 quadrupole couplings of various elements lay typically 10% from the measured ones, and within 25% four times in five, though small ones can be far off."}, "notes": ["The gradients are for atoms at rest. Vzz is the tensor's principal value of largest size. A coupling is the size of eQVzz/h, for the isotope's tabulated quadrupole moment Q (Stone, IAEA, INDC(NDS)-0833, 2021). A site's number counts its element's sites in the structure's order.", "Our tests had no ²H, and no ¹⁴N in a molecule. Where water or a CH₃, NH₃ or NH₄ group turns, a measured coupling is an average, and can be far smaller.", "The remaining notes are on the crystal's structure and ground state.", "In a crystal of molecules, the gap in r²SCAN+rVV10 was typically 35 to 45% narrower than by G₀W₀ in our tests."], "structure": {"cell": {"a": 5.313, "b": 10.809, "c": 8.303, "beta": 98.2}, "sites": [["C", "4e", 0.0684, 0.0502, 0.1455], ["C", "4e", 0.1458, 0.5953, 0.4561], ["C", "4e", 0.1454, 0.1016, 0.3126], ["C", "4e", 0.3126, 0.6959, 0.4092], ["H", "4e", 0.2242, 0.7136, 0.9185], ["H", "4e", 0.2383, 0.1618, 0.7443], ["H", "4e", 0.2799, 0.0561, 0.5345], ["H", "4e", 0.345, 0.6859, 0.283], ["H", "4e", 0.4944, 0.6953, 0.4887], ["H", "4e", 0.4934, 0.082, 0.7672], ["O", "4e", 0.1183, 0.2113, 0.3445], ["O", "4e", 0.2402, 0.0188, 0.4179], ["O", "4e", 0.3193, 0.088, 0.7072], ["N", "4e", 0.2086, 0.5428, 0.6017]], "relaxed_in": "r²SCAN+rVV10", "starting_structure": "a measured one from the Crystallography Open Database"}, "values": {"sites": {"C1": {"Vzz_1e21_V_per_m2": 2.17, "asymmetry": 0.6}, "C2": {"Vzz_1e21_V_per_m2": 3.12, "asymmetry": 0.57}, "C3": {"Vzz_1e21_V_per_m2": 3.6, "asymmetry": 0.64}, "C4": {"Vzz_1e21_V_per_m2": 1.14, "asymmetry": 0.42}, "H1": {"Vzz_1e21_V_per_m2": 2.74, "asymmetry": 0.03, "isotope": "2H", "quadrupole_coupling_size_MHz": 0.189, "highest_NQR_line_MHz": 0.143}, "H2": {"Vzz_1e21_V_per_m2": 3.57, "asymmetry": 0.12, "isotope": "2H", "quadrupole_coupling_size_MHz": 0.247, "highest_NQR_line_MHz": 0.192}, "H3": {"Vzz_1e21_V_per_m2": 1.58, "asymmetry": 0.18, "isotope": "2H", "quadrupole_coupling_size_MHz": 0.109, "highest_NQR_line_MHz": 0.087}, "H4": {"Vzz_1e21_V_per_m2": 2.81, "asymmetry": 0.05, "isotope": "2H", "quadrupole_coupling_size_MHz": 0.194, "highest_NQR_line_MHz": 0.148}, "H5": {"Vzz_1e21_V_per_m2": 2.78, "asymmetry": 0.04, "isotope": "2H", "quadrupole_coupling_size_MHz": 0.192, "highest_NQR_line_MHz": 0.146}, "H6": {"Vzz_1e21_V_per_m2": 3.1, "asymmetry": 0.15, "isotope": "2H", "quadrupole_coupling_size_MHz": 0.215, "highest_NQR_line_MHz": 0.169}, "O1": {"Vzz_1e21_V_per_m2": -14.7, "asymmetry": 0.18, "isotope": "17O", "quadrupole_coupling_size_MHz": 9.11, "highest_NQR_line_MHz": 2.71}, "O2": {"Vzz_1e21_V_per_m2": 11.8, "asymmetry": 0.1, "isotope": "17O", "quadrupole_coupling_size_MHz": 7.3, "highest_NQR_line_MHz": 2.19}, "O3": {"Vzz_1e21_V_per_m2": -13.6, "asymmetry": 0.73, "isotope": "17O", "quadrupole_coupling_size_MHz": 8.41, "highest_NQR_line_MHz": 2.32}, "N": {"Vzz_1e21_V_per_m2": -9.31, "asymmetry": 0.35, "Vzz_axis": "at 59° to its shortest bond (to C)", "isotope": "14N", "quadrupole_coupling_size_MHz": 4.6, "highest_NQR_line_MHz": 3.86}}}, "ground_state": {"method": "r²SCAN+rVV10", "program": "dft", "energy_above_hull_meV_per_atom": 162, "magnetic_order": "none"}, "notes_on_the_results": {"notes": ["By Löwdin's projections, N's p orbital along the axis of Vzz holds 1.58 electrons, and the two across it 1.14 each on average. These counts move charge from anions to cations, so they compare only between sites with like neighbours, and to about 0.03 electron. In our tests such counts followed large changes of a gradient, but not always those of about 10%.", "The remaining notes are on the crystal's structure and ground state.", "Its volume ends 7% smaller than in the measured structure from which it began. The calculation leaves out thermal and zero-point expansion."]}, "run_times": {"this_property": ["r²SCAN+rVV10 single point with electric field gradients (56 atoms, 84 k-points): 22 s on 16 vCPUs (Intel Xeon).", "r²SCAN+rVV10 single point (56 atoms, 84 k-points): 30 s on 16 vCPUs (Intel Xeon).", "Together these used 14 vCPU-minutes."]}}